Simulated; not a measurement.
{"formula": "SmNiP", "space_group": "P6_3/mmc", "property": "plasma frequency and Fermi velocity", "method": {"name": "r²SCAN", "program": "Our DFT code and BoltzTraP2 26.3.1", "known_error": "In our tests on 28 metals, its plasma frequencies missed the measured ones by 13% in the median and were mostly too high, most of all in the magnets Fe and FeSn, at 1.7 and 2.6 times the measured."}, "notes": ["BoltzTraP2 interpolated the bands from 99 irreducible k-points. The sums over the Fermi surface are at 300 K, without spin–orbit coupling. The plasma frequency is Drude's, unscreened. All electrons are taken to have one mean free path λ, which isn't calculated. Correlations that make electrons heavier are left out.", "The remaining notes are on the crystal's structure and ground state.", "Sm is calculated as trivalent, with its 4f electrons held in the core, so their moment and levels are left out. Its PAW file is pslibrary's, regenerated with an added f projector that was set by agreement with VASP."], "values": {"plasma_frequency_eV": 3.21, "rms_fermi_velocity_1e5_m_per_s": 3.48, "resistivity_times_mean_free_path_1e-16_ohm_m2": 17.8, "lowest_plasma_frequency_eV": 2.24, "highest_plasma_frequency_eV": 3.6, "resistivity_times_mean_free_path_along_best_axis_1e-16_ohm_m2": 14.5, "resistivity_times_mean_free_path_along_worst_axis_1e-16_ohm_m2": 32.2}, "structure": {"cell": {"a": 3.916, "c": 15.95}, "sites": [["Sm", "2a", 0, 0, 0], ["Sm", "2b", 0, 0, 0.25], ["Ni", "4f", "1/3", "2/3", 0.1261], ["P", "4f", "1/3", "2/3", 0.6243]], "relaxed_in": "r²SCAN", "starting_structure": "a calculated one from the Materials Project"}, "ground_state": {"method": "r²SCAN", "program": "our DFT code", "energy_above_hull_meV_per_atom": 7, "magnetic_order_without_4f_moments": "none"}, "notes_on_the_results": {"notes": ["The plasma frequency is 3.60 eV in the ab plane and 2.24 along c, with a root mean square of 3.21. On their own k-mesh, these sums have 0.58 states per eV and atom at the Fermi level.", "The resistivity times λ is 14.5 × 10⁻¹⁶ Ω m² in the ab plane and 32.2 along c, with a harmonic mean of 17.8.", "The remaining notes are on the crystal's structure and ground state.", "The crystal lies 7 meV per atom above another structure of this formula, in space group P6_3/mmc too but with its atoms arranged differently."]}, "run_times": {"this_property": ["Our DFT code, r²SCAN single point with band energies (12 atoms, 300 k-points, bands at 38 k-points): 18 s on 4 vCPUs (AMD EPYC).", "Our DFT code, r²SCAN single point with band energies, 2 runs (12 atoms, 300 k-points): 11 s (bands at 99 k-points) and 19 s (bands at 320 k-points) on 16 vCPUs (AMD EPYC).", "BoltzTraP2, band interpolation and Boltzmann transport, 2 runs (12 atoms, 12 bands): 4 s (38 irreducible k-points) and 6 s (99 irreducible k-points) on 4 vCPUs (Intel Xeon).", "Together these used 9.9 vCPU-minutes."]}}